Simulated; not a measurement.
{"material": "amorphous SiO₂/largely crystalline HfO₂ with an oxide layer of 75% Be and 25% Sr", "family": "dipole layers between amorphous silica and largely crystalline hafnia", "design": {"dopant": "Be", "codopant": "Sr", "share": 25}, "added_cations_1e14_per_cm2": {"Be": 5.44, "Sr": 1.81}, "method": "Learned potentials made this structure. NEP89 quenched the two films, and PET-MAD relaxed them, and then, with every mass set to 25 u, melted the middle of the stack at 5000 K, held it at 3200 K for 4.5 ps, cooled it to 1400 K in 9 ps and then to 100 K, and relaxed it. r²SCAN in our DFT code at 500 eV (PAW, Γ point, dipole correction) then relaxed it for up to 12 steps, towards 0.12 eV/Å. Atoms tagged 0 stayed where the potentials put them, and those tagged 2 moved as one body. The undoped stacks' and crystalline oxides' values were calculated beforehand in our DFT code, with the same PAW files. A threshold shift is the vacuum step of a blank, which is the same stack with a layer of HfO₂, less this stack's.", "check_against_measurements": {"summary": "This method missed its check against measured shifts twice. At first, against the stack with no layer, only three of La, Al, Y, Mg and Sc had the right sign, where four were asked. The blank was brought in after that, and Ti, Ta, Sr and three lanthanides were tried, the last with Y standing in for them in the melt. Differences between layers were then 0.32 V off (root mean square), where 0.25 was allowed and predicting no change gives 0.44. Against the blank, ten of the 11 shifts were too negative, and two of the three measured as positive weren't reproduced. The most negative shift was about twice the largest reported for it, and for the four new elements with negative measured shifts, differences were no better than predicting none. So the check supports a large change's direction, and not its size. Most measured doses are unknown, and two values are inferred from abstracts. The other elements, and the gap, thickness and energy, are unchecked.", "properties": {"threshold shift": {"bar": "missed, with differences between layers 0.32 V off, where 0.25 was allowed and predicting no change gives 0.44, and two of three measured positive shifts not reproduced", "least_change_taken_as_resolved": "0.75 V"}}}, "limits": "There is no silicon channel, gate metal or fixed charge, and the layer was put at the interface by hand. The potentials have no explicit long-range electrostatics. PET-MAD's energies favour large dipoles more than r²SCAN's do, so it probably exaggerates differences between layers. The slab's free faces can set its gap. The melt's height is fixed by an assumed volume for each oxide, which the added thickness mostly repeats.", "zero_of_the_shifts": "The blank only adds HfO₂ to HfO₂, which should shift nothing, yet its vacuum step lies 0.26 ± 0.05 V from that of the stack with no layer, for an unknown cause. So the zero of these shifts is unsure by about that much, and those from the blank were mostly more negative than the measured ones.", "cells": 128, "threshold_shift_V": {"mean": -0.321, "standard_error": 0.072}, "added_thickness_angstrom": {"mean": 1.427, "standard_error": 0.02}, "slab_gap_r2SCAN_plus_HSE06_opening_eV": {"mean": 5.069, "standard_error": 0.045}, "energy_per_cation_from_crystalline_oxide_eV": {"mean": -0.064, "standard_error": 0.029}, "single_cells_shifts_V": [0.3, 0.67, -0.5, -0.76, -1.02, 0.7, 0.26, 0.39, 0.38, -0.21, -0.42, -0.41, -0.29, -1.99, -0.73, 0.3, -0.12, -0.84, 0.65, 1.05, -1.74, -0.07, 0.19, -1.44, 0.58, 0.31, -1.46, -0.63, -0.9, 0.23, -0.01, -0.06, 0.03, -0.08, 0.74, -0.71, -1.07, -0.17, 0.43, -1.17, 1.16, -0.47, -0.24, 0.05, -0.25, 0.35, 1.8, 0.61, -0.91, -0.06, -0.88, -1.22, -0.64, 0.92, 0.67, -0.12, 0.25, -0.26, 0.9, -2.39, -0.88, -1.33, 0.38, -0.67, -0.13, -0.52, -0.87, -0.5, -1.05, -0.2, 0.01, 1.33, 0.12, -0.36, -1.13, -1.32, -0.17, -1.33, -0.2, -0.41, -0.46, 0.16, -0.51, -1.9, -0.87, -2.05, -0.44, 1.44, -1.43, -0.07, 0.2, -0.24, -0.14, -0.62, -0.37, -2.48, -1.26, -0.94, -1.41, -0.07, -1.97, 0.52, 0.65, 0.15, -0.47, -0.76, -0.28, -0.8, 1.32, -0.83, -0.37, -1.62, -0.52, 0.58, 0.76, -1.0, -0.93, -0.92, 0.78, -0.43, -0.35, 0.81, 0.41, 0.19, -1.01, 0.28, -1.32, -0.89], "report": "Means over 128 cells, each ± its standard error. Learned potentials melted, quenched and relaxed them, and r²SCAN relaxed their middles further.\nThreshold shift from the blank: −0.32 ± 0.07 V. Single cells scatter by 0.82 V, with quartiles of −0.88, −0.29 and +0.25 V.\nThat is a dipole of −0.12 ± 0.03 D for each added cation, counted positive where the hafnia's side is positive.\nFrom the stack with no layer, the shift would be −0.06 ± 0.08 V. The check against measurements didn't settle which zero is better.\nFormal ionic charges on the same atoms, with no electronic screening, would give −0.42 ± 0.27 V from the blank.\nIn 4 of the cells, HSE06 at fixed atoms moves the shift by +0.00 ± 0.02 V. That isn't included.\nNo measured shift was compared for Be.\nMeasured with Sr alone, in other stacks: the most negative of five caps of unknown dose (Kirsch et al., Applied Physics Letters, 2008), whose shifts were 0.25 to 0.6 V in size (Sivasubramani et al., VLSI Symposium 2007).\nBe: effective coordination number 3.2, with Be–O bonds of 1.58 Å. Of its oxygens, 47% also bind Si and 61% Hf. Its depths have a standard deviation of 2.1 Å.\nSr: effective coordination number 5.4, with Sr–O bonds of 2.56 Å. Of its oxygens, 60% also bind Si and 54% Hf. Its depths have a standard deviation of 1.7 Å.\nAgainst the stack with no layer, Si–O–Si bridges change by −2.6 ± 0.2 a cell, and oxygens on just one Si by +5.4 ± 0.4. Against the blank, whose HfO₂ itself opens about two bridges, they change by −0.6 ± 0.2 and +1.3 ± 0.4.\nThickness added to the stack with no layer: +1.43 ± 0.02 Å. The melt was held 1.42 Å taller, by an assumed 19.6 Å³ for each added cation with its oxygen, so this thickness mostly repeats an input.\nGap of the whole slab: 5.07 ± 0.05 eV, against 5.09 in the blank. It is r²SCAN's mean of 4.01 eV, plus the 1.06 eV that HSE06 adds in 4 of the cells.\nIn r²SCAN the highest filled state lies 94% on O, with 31% in the two unmelted outer layers. In r²SCAN the lowest empty state lies 50% on Hf, 44% on O, with 70% in the two unmelted outer layers. A state's shares are as our DFT code divides it among the atoms, and another division would give other shares.\nEnergy to take in a cation from BeO (space group 186, relaxed in r²SCAN in VASP) and SrO (space group 225, relaxed in r²SCAN in VASP): −0.06 ± 0.03 eV. It includes what the fast quench leaves in the glass.\nr²SCAN's root mean square force on the melted atoms was 0.17 eV/Å before it relaxed them. The largest force left in a cell has a median of 0.09 eV/Å, and is at most 1.17.", "run_times": ["melt and quench of 2 cells with the learned potential PET-MAD, 64 runs (160 atoms): 2,404 to 5,234 s each on 4 vCPUs (AMD EPYC, Intel Xeon).", "r²SCAN relaxation in our DFT code, 128 runs (160 atoms): 104 to 851 s each on 16 vCPUs (AMD EPYC, Intel Xeon).", "HSE06 single point in our DFT code, 4 runs (160 atoms): 372 to 573 s each on 16 vCPUs (AMD EPYC, Intel Xeon)."]}